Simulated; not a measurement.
{"step": "CHNH* → CNH* + H*", "face": "CsCl-type RuSi(110)", "about": "Part of a network of reactions for the thermal atomic layer deposition of RuSi on itself. The slab was cut from the crystal at rev-vdW-DF2's lattice (a = 2.931 Å), and is 6.3 Å thick, with its lowest 50% of atoms held and Ru and Si outermost. In rev-vdW-DF2 it had the lowest surface energy of 8 endings of 5 low-index faces that aren't polar, each in its smallest cell, at chemical potentials midway between those of the film's equilibria with its two neighbouring solids. In rev-vdW-DF2's tests of this slab with Cl, CO and an adatom, a finer k-mesh than the energies' moved an energy of adsorption by up to 0.03 eV (1.5%), a wider cell (where the site was the same) by 0.02 eV (1.1%), and more held layers by 0.04 eV (2.2%), where the percentages are of those energies' mean size. The film is taken to be this form of the crystal, though it may grow in another, or be amorphous.", "method": "Plane-wave PAW DFT in our DFT code. rev-vdW-DF2 made the structures and vibrations, from starts that learned potentials proposed, and r²SCAN+rVV10, optB88-vdW and RPBE are single points on those structures. optB88-vdW is close kin to rev-vdW-DF2, so their agreement shows little, and RPBE has no dispersion, so it binds large fragments too weakly. A star marks what is adsorbed. Each fragment is alone in its cell on a clean face, where a film that grows is crowded and rough. Energies are electronic, with no zero-point energy unless they say so. The slab is Ru32Si32, with its lowest 32 atoms held, in a cell of 0.97 nm² by 22.5 Å, with a dipole correction. Its k-mesh is 2×2 shifted for structures and 3×3 for energies, which are extrapolated from a Gaussian smearing of 0.2 eV. Each energy had a search for lower electronic states. rev-vdW-DF2's also tested for a magnet, and the other methods have spin only where it found one. Wavenumbers are with the slab held still, so by the reduced mass the stretch of a bond to one of its atoms is too low, by up to about half where that atom is much the lighter. Reactants and products are each at their lowest found, and apart, from runs that aren't among those timed here. Atoms count as bonded within 1.22 times the sum of their covalent radii plus 0.1 Å, and hollows of different stacking aren't told apart.", "search": "The learned potential PET-MAD began 18 scans and 40 guesses with the bonds half made, and refined the lowest, which it also tried at 24 other places. Another learned potential climbed from 32 copies of the lowest tops. DFT tried 2 of the lowest paths, and a lower one may exist. Moves between sites and conformers are taken to be faster than the step. One calculator jumped between all these structures, which is the likely cause of any warning on its trajectory's energy.", "known_errors": ["Against 15 barriers of small molecules on Ru, Rh, Ir and NiAl, derived from measurements (three are those of functionals that match molecular beams, one of them RPBE), the mean absolute error was 0.41 eV (46% of the mean size) in rev-vdW-DF2, 0.50 (55%) in r²SCAN+rVV10, 0.35 (39%) in optB88-vdW and 0.16 (18%) in RPBE. On average rev-vdW-DF2 put the 7 from the gas 0.56 eV (77%) too low, the 5 splittings on the surface 0.29 eV (31%) too low and the 3 recombinations 0.28 eV (22%) too high. In rev-vdW-DF2, 29 differences between them of over 0.2 eV (0.87 on average) were 58% off, and 86% had the right sign. So rev-vdW-DF2 missed our pass mark (0.2 eV and 25%, with differences under 50% off and 85% right in sign). RPBE met it. Trends between faces are barely tested. No measured case had a halogen, a precursor or a large ligand, or was on Mo or a silicide.", "A random 162 steps were searched again on PET-MAD alone, about three times as hard and from another seed. In rev-vdW-DF2 its top was over 0.1 eV lower (about 14% of a typical barrier) in 24, and that much higher in 11. Only 10 of the lower ones were converged saddles that lead to the products, and those were at most 0.5 eV lower.", "As a test of the program alone, VASP made r²SCAN+rVV10 single points on the same structures for 1099 steps of smaller fragments without spin. Its barriers differed from our DFT code's by a mean 0.004 eV (0.6% of their mean size), and by at most 0.03."], "outcome": "The top is a saddle that was converged on DFT's forces, with a negative curvature along its mode. DFT relaxations from its two sides gave the structures before and after it. Those could stop at 0.05 eV/Å, so either may be a shelf and no true minimum.", "top_above_the_reactants_eV": {"rev-vdW-DF2": 0.84, "r²SCAN+rVV10": 0.74, "optB88-vdW": 0.92, "RPBE": 0.99, "range": "0.25 eV, 29% of their mean size (0.18 eV without RPBE)"}, "reaction_energy_eV": {"rev-vdW-DF2": 0.18, "r²SCAN+rVV10": 0.11, "optB88-vdW": 0.17, "RPBE": 0.03, "range": "0.15 eV, 122% of their mean size (0.07 eV without RPBE)", "signs": "too near zero to tell"}, "rates": {"about": "By transition-state theory, at kT/h over the highest in free energy of the top and the two sides, with no tunnelling, diffusion or count of equivalent paths. Where two fragments meet, a constant is per site, and is to be multiplied by both coverages. The adsorbate's atoms vibrate harmonically on a rigid slab, with imaginary modes and those under 50 cm⁻¹ raised to that, which understates the entropy of what is loosely bound.", "°C": [200, 300, 400], "forward": {"rev-vdW-DF2_zero_point_change_to_the_top_eV": -0.14, "rev-vdW-DF2_prefactor_over_the_top_at_300_°C_per_s": "4.9e+12", "log10_rate_constant_per_s": {"rev-vdW-DF2": [5.2, 6.6, 7.5], "r²SCAN+rVV10": [6.2, 7.4, 8.2], "optB88-vdW": [4.4, 5.9, 6.9], "RPBE": [3.6, 5.2, 6.4], "range": [2.6, 2.2, 1.8], "range_without_RPBE": [1.8, 1.5, 1.3]}}, "backward": {"rev-vdW-DF2_zero_point_change_to_the_top_eV": 0.05, "rev-vdW-DF2_prefactor_over_the_top_at_300_°C_per_s": "1.1e+11", "log10_rate_constant_per_s": {"rev-vdW-DF2": [3.6, 4.8, 5.7], "r²SCAN+rVV10": [3.9, 5.1, 5.9], "optB88-vdW": [2.7, 4.1, 5.0], "RPBE": [0.3, 2.1, 3.4], "range": [3.6, 3.0, 2.5], "range_without_RPBE": [1.2, 1.0, 0.9]}}}, "in_rev-vdW-DF2": {"apart": {"CHNH*": "C to 1 Ru; N to 1 Ru", "CNH*": "C to 1 Ru", "H*": "H to 1 Ru"}, "along_the_path": {"before": {"eV_against_the_top_on_the_structures_mesh": -0.17, "parting_C1–H2_Å": 1.18, "bonded": "C to 2 Ru and 1 Si; H to 1 Ru; N to 1 Ru"}, "top": {"eV_against_the_top_on_the_structures_mesh": 0.0, "parting_C1–H2_Å": 1.57, "bonded": "C to 2 Ru and 1 Si; H to 1 Ru; N to 1 Ru"}, "after": {"eV_against_the_top_on_the_structures_mesh": -0.25, "parting_C1–H2_Å": 2.39, "bonded": "C to 2 Ru and 1 Si; H to 1 Ru; N to 1 Ru"}}, "at_the_top": {"bonds_to_the_slab_Å": {"C1–Si(s)": [1.87], "C1–Ru(s)": [2.11, 2.16], "H2–Ru(s)": [1.67], "N3–Ru(s)": [2.23]}, "own_bonds_Å": {"C1–N3": 1.33, "N3–H4": 1.03}, "bader_charge_e": -1.06, "bader_charges_e": {"C1": -0.38, "H2": -0.03, "N3": -1.01, "H4": 0.36}, "work_function_eV": {"clean": 5.14, "with_it": 5.06}, "d_band_centre_of_the_bonded_atoms_when_clean_eV": -1.33, "largest_move_of_a_slab_atom_Å": 0.31, "wavenumbers_cm-1": "680i 228 262 376 453 522 622 793 1092 1313 1840 3295", "structure_Å": "C1 0.00 0.00 1.15; H2 1.34 0.71 1.59; N3 -0.13 -1.01 2.01; H4 -1.08 -1.11 2.37; Si(s) -1.24 0.86 0.05; Ru(s) 1.64 0.57 -0.05; Ru(s) -0.01 -1.78 -0.08"}}, "run_times": ["a search for a fragment's poses with the learned potential PET-MAD (68 atoms): 164 s on 16 vCPUs (Intel Xeon).", "a search for a step's saddles with the learned potential PET-MAD (68 atoms): 1,347 s on 16 vCPUs (Intel Xeon).", "rev-vdW-DF2 search for a saddle and its ends in our DFT code, with the learned potential PET-MAD choosing the steps (68 atoms): 374 s on 16 vCPUs (AMD EPYC).", "rev-vdW-DF2 relaxation of a slab in our DFT code (64 atoms): 22 s on 16 vCPUs (AMD EPYC).", "rev-vdW-DF2 single point on a slab in our DFT code, with a search for lower electronic states, 3 runs (64 to 68 atoms): 13 to 151 s each on 16 vCPUs (AMD EPYC).", "r²SCAN+rVV10 single point on a slab in our DFT code, with a search for lower electronic states, 2 runs (64 to 68 atoms): 57 to 144 s each on 16 vCPUs (AMD EPYC, Intel Xeon).", "optB88-vdW single point on a slab in our DFT code, with a search for lower electronic states, 2 runs (64 to 68 atoms): 25 to 30 s each on 16 vCPUs (AMD EPYC).", "RPBE single point on a slab in our DFT code, with a search for lower electronic states, 2 runs (64 to 68 atoms): 15 to 22 s each on 16 vCPUs (AMD EPYC).", "searches for saddles and their ends with a learned potential, and not DFT (68 atoms): 18 s on one shared H100.", "rev-vdW-DF2 force constants of an adsorbate by finite differences in our DFT code (68 atoms): 625 s on 16 vCPUs (AMD EPYC)."]}